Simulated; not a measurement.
{"formula": "La2NiPt3Sb4", "space_group": "P-4m2", "property": "orbital make-up of the electronic states", "method": {"name": "r²SCAN, with Löwdin's projections of the states", "program": "our DFT code", "known_error": "In our tests on 61 crystals, our DFT code and VASP agreed within 0.05 eV on a centre and 1 point on a share nine times in ten, but another choice of orbitals often changes a share by 10 to 60% of itself, and typically moves a centre by 0.1 eV, or by 0.3 for an early metal's d and 0.7 for a metal's p."}, "notes": ["Our DFT code projects the states on free atoms' orbitals, made orthogonal by Löwdin's method, and our own script averages over energy, so counts and shares are approximate.", "A shell's centre is the mean energy of the middle 80% of its filled states, over all its element's atoms, and its marks are the means around their 10% and 90% points. Its count includes its share of the bonds, so a formally empty shell has one too.", "Energies are from the Fermi level, and states are counted down to −12 eV, or −17 for La 5d, Sb 5s and Sb 5p. A shell may have gaps between its marks, so its centre is a mean and needn't be a level. Weight in a distant band can pull a mark far out, and the centre too.", "Densities of states are of both spins, and are converged to about 5%, except beside narrow peaks and in dips. Those at the Fermi level are averaged over about 0.1 eV, so beside a steep edge they take in its tail.", "The rest of the states lies in shells that aren't named, such as most elements' outer s, or in no orbital, as between the atoms. Most metals' empty p shells aren't projected on, so their neighbours' counts and shares take in part of that weight.", "The d shell of La is wide enough to take in part of the neighbours' states, so its weight in the filled states and at the Fermi level can be too high.", "The f shell of La is empty in the free atom, so its count is mixed in from other states, and its weight in the filled states and at the Fermi level depends much on the projection.", "These states are calculated without spin–orbit coupling, which would split Pt 5d and Sb 5p."], "values": {"filled_shells": {"La 5d": {"electrons_per_atom": 2.2, "centre_eV": -2.68, "lower_mark_eV": -8.0, "upper_mark_eV": -0.4}, "La 4f": {"electrons_per_atom": 0.2, "centre_eV": -1.79, "lower_mark_eV": -5.1, "upper_mark_eV": -0.2}, "Ni 3d": {"electrons_per_atom": 9.0, "centre_eV": -1.5, "lower_mark_eV": -2.7, "upper_mark_eV": -0.6}, "Pt 5d": {"electrons_per_atom": 9.1, "centre_eV": -3.96, "lower_mark_eV": -5.7, "upper_mark_eV": -1.9}, "Sb 5s": {"electrons_per_atom": 1.6, "centre_eV": -10.14, "lower_mark_eV": -11.9, "upper_mark_eV": -3.6}, "Sb 5p": {"electrons_per_atom": 3.4, "centre_eV": -4.09, "lower_mark_eV": -6.6, "upper_mark_eV": -1.0}}, "states_at_the_fermi_level_per_eV_per_atom": 0.32, "mean_states_per_eV_per_atom_in_ranges_from_the_fermi_level": {"−1.5 to 0 eV": 0.71, "−0.3 to 0 eV": 0.43, "0 to 0.3 eV": 0.35, "0 to 1.5 eV": 0.43}, "shares_at_the_fermi_level_percent": {"Sb 5p": 27, "La 5d": 24, "Ni 3d": 17, "Pt 5d": 16, "La 4f": 5, "Sb 5s": 3, "the rest": 8}, "states_at_the_fermi_level_per_eV_per_atom_of_its_element": {"La 5d": 0.38, "La 4f": 0.075, "Ni 3d": 0.54, "Pt 5d": 0.17, "Sb 5s": 0.025, "Sb 5p": 0.21}}, "structure": {"cell": {"a": 4.633, "c": 10.477}, "sites": [["La", "2g", 0, 0.5, 0.235], ["Ni", "1a", 0, 0, 0], ["Pt", "1b", 0.5, 0.5, 0], ["Pt", "2g", 0, 0.5, 0.6279], ["Sb", "1c", 0.5, 0.5, 0.5], ["Sb", "1d", 0, 0, 0.5], ["Sb", "2g", 0, 0.5, 0.8779]], "relaxed_in": "r²SCAN", "starting_structure": "a calculated one from the Alexandria database"}, "ground_state": {"method": "r²SCAN", "program": "our DFT code", "energy_above_hull_meV_per_atom": 54, "magnetic_order": "none"}, "notes_on_the_results": {"notes": ["Within 1.5 eV of the Fermi level the density of states, per eV and atom and averaged over about 0.1 eV, is highest (1.46) at the lower end of that range. Within 1.5 eV of the Fermi level it is lowest (0.31) at +0.50 eV."]}, "run_times": {"this_property": ["Our DFT code, r²SCAN single point with density of states (10 atoms, 256 k-points, 1,372-point k-mesh for the density of states): 61 s on 16 vCPUs (Intel Xeon)."]}}